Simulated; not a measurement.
{"series": "dissociative adsorption, as the face changes (reaction: CBr₄(g) → CBr₃* + Br*; crystal: GaN; cover of the other sites: none)", "what_changes": "the face", "about": "These values are gathered from the members' own records, and the series may have further members that aren't given here. A pair of members is compared in the methods that have both. The methods disagree on it if two put it in opposite orders, each by more than any stated margin, and it's otherwise too close to tell if one is within that margin. Signs are counted likewise. A percentage is null where the mean size is within the margin. Agreement between methods doesn't show that they're right.", "quantities": [{"quantity": "the adsorption energy, in eV", "methods_and_checks": ["Plane-wave PAW DFT on slabs in the DFT code, with no zero-point terms. A learned potential proposed the structures, r²SCAN+rVV10 converged them, and any other method is a single point on those. This sort of step missed our check against measurements. Against 3 measured activation energies of hydrides' and HCl's sticking on Si(001) and Ge(001), with zero-point terms added and the lowest of our mechanisms for each, r²SCAN+rVV10 was off by 0.33 eV on average (98% of their mean size), and too low in each. On the same structures the error was 0.26 eV (77%) in HSE06-D3(BJ), 0.21 eV (62%) in rev-vdW-DF2, 0.19 eV (57%) in RPBE. An apparent activation energy of sticking is only a rough measure of the saddle's energy from the gas. RPBE has no dispersion term, so can put a state that dispersion binds, as it does a large adsorbed molecule, far too high. The methods' agreement is therefore also counted without it."], "members": [{"member": "(000-1)-2×2 with metal adatoms, at an adatom and the nearest rest atom (bare Ga and bare N)", "note": "Its own record lists a doubt.", "r²SCAN+rVV10": -0.91, "HSE06-D3(BJ)": -1.06, "rev-vdW-DF2": -0.7, "RPBE": 0.23}, {"member": "(10-10), at two bonded surface atoms (bare Ga and bare N)", "note": "Its own record lists a doubt.", "r²SCAN+rVV10": -1.11, "HSE06-D3(BJ)": -1.24, "rev-vdW-DF2": -0.97, "RPBE": -0.04, "ωB97M-V": -0.99}], "agreement": {"margin": 0.03, "all methods but RPBE": {"on_each_member's_sign": {"agree": 2, "disagree": 0}, "on_each_pair's_order": {"agree": 1, "disagree": 0}}, "all methods": {"on_each_member's_sign": {"agree": 1, "disagree": 1}, "on_each_pair's_order": {"agree": 1, "disagree": 0}}, "HSE06-D3(BJ) against r²SCAN+rVV10": {"on_each_member's_sign": {"agree": 2, "disagree": 0}, "on_each_pair's_order": {"agree": 1, "disagree": 0}, "mean_difference": -0.14, "mean_absolute_difference_as_percent_of_the_mean_size": 13.9, "mean_absolute_difference_in_changes_between_members_as_percent_of_their_mean_size": 10.0}, "rev-vdW-DF2 against r²SCAN+rVV10": {"on_each_member's_sign": {"agree": 2, "disagree": 0}, "on_each_pair's_order": {"agree": 1, "disagree": 0}, "mean_difference": 0.175, "mean_absolute_difference_as_percent_of_the_mean_size": 17.3, "mean_absolute_difference_in_changes_between_members_as_percent_of_their_mean_size": 35.0}, "RPBE against r²SCAN+rVV10": {"on_each_member's_sign": {"agree": 1, "disagree": 1}, "on_each_pair's_order": {"agree": 1, "disagree": 0}, "mean_difference": 1.1, "mean_absolute_difference_as_percent_of_the_mean_size": 109.4, "mean_absolute_difference_in_changes_between_members_as_percent_of_their_mean_size": 35.0}}}]}